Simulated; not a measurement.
{"formula": "K3TlCl6", "space_group": "P2_1/c", "property": "band gap", "method": {"name": "HSE06, without phonons or spin–orbit coupling, but for the values that name the coupling", "program": "dft", "known_error": "In our tests on 150 semiconductors to which it gave 1 to 4 eV, HSE06 missed the measured gap by 0.3 eV on average, and was up to about 1 eV too narrow in ionic ones."}, "notes": ["The change that spin–orbit coupling makes to the gap is from HSE06 made self-consistent with it.", "Coordinates of k are in the reciprocal axes of the conventional cell."], "values": {"band_gap_eV": 3.95, "gap_type": "indirect", "valence_top_at": "zone-boundary point k = (0.5, 0, 0)", "conduction_bottom_at": "Γ", "least_direct_gap_eV": 4.0, "least_direct_gap_at": "Γ", "band_gap_with_spin_orbit_eV": 3.95, "least_direct_gap_with_spin_orbit_eV": 4.0}, "structure": {"cell": {"a": 7.176, "b": 7.871, "c": 12.504, "beta": 123.5}, "sites": [["K", "2a", 0, 0, 0], ["K", "4e", 0.2126, 0.0877, 0.7478], ["Tl", "2d", 0.5, 0, 0.5], ["Cl", "4e", 0.1471, 0.1696, 0.4448], ["Cl", "4e", 0.2699, 0.716, 0.4286], ["Cl", "4e", 0.4017, 0.0509, 0.2698]], "relaxed_in": "r²SCAN+rVV10", "starting_structure": "a calculated one from the Open Quantum Materials Database"}, "ground_state": {"method": "r²SCAN+rVV10", "program": "dft", "energy_above_hull_meV_per_atom": 16, "band_gap_eV": 3.09, "band_gap_with_spin_orbit_eV": 3.09, "magnetic_order": "none"}, "notes_on_the_results": {"notes": ["The remaining notes are on the crystal's structure and ground state.", "The crystal lies 16 meV per atom above another structure of this formula, one built by analogy with a form of K₃YCl₆, in space group P2_1/c too but with its atoms arranged differently."]}, "run_times": {"this_property": ["HSE06 single point with band energies, 2 runs (20 atoms): 22 s (12 k-points, bands at 7 k-points) and 28 s (8 k-points, bands at 1 k-point) on 16 vCPUs.", "HSE06+SOC single point with band energies (20 atoms, 8 k-points, bands at 1 k-point): 2.5 min on 32 vCPUs (Intel Xeon).", "Together these used 92 vCPU-minutes."]}}